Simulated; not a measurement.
{"formula": "Cs2PbIBrCl2", "space_group": "I4mm", "property": "refractive index and optical absorption", "method": {"name": "r²SCAN+rVV10 by independent particles, moved to HSE06's gap, without excitons, local fields, phonons or spin–orbit coupling", "program": "dft", "known_error": "In our tests on 54 crystals with direct gaps over 1.2 eV, it missed the refractive index measured below the gap by 3% on average, while Abbe numbers were about a quarter too high, and absorption near the edge was often only half the measured."}, "notes": ["If p, d or f levels of Pb and I form a band edge, spin–orbit coupling mixes them, which can shrink the spread between polarisations.", "The onsets share the error of HSE06's gap. In our tests on ten halides of Tl or Pb, HSE06 without spin–orbit coupling missed the measured gap by 0.3 eV on average, either way.", "If this is a halide perovskite, its gap with the coupling is far too narrow: in our tests by 0.5 eV with germanium, and in static cubic cells by 1.1 to 2.1 with tin and 1.5 with lead.", "Coordinates of k are in the reciprocal axes of the conventional cell.", "The remaining notes are on the crystal's structure and ground state.", "Without spin–orbit coupling, the gap in r²SCAN+rVV10 of a halide of Tl or Pb is typically about 10% too narrow.", "With spin–orbit coupling a gap in r²SCAN+rVV10 is usually too narrow, so it needn't be nearer the real one than the gap without."], "caution": "Some of these results are doubtful; see the notes after them.", "structure": {"cell": {"a": 5.622, "c": 18.43}, "sites": [["Cs", "2a", 0, 0, 0], ["Cs", "2a", 0, 0, 0.2647], ["Pb", "2a", 0, 0, 0.6234], ["I", "2a", 0, 0, 0.7986], ["Br", "2a", 0, 0, 0.4627], ["Cl", "4b", 0, 0.5, 0.1274]], "relaxed_in": "r²SCAN+rVV10", "starting_structure": "a calculated one from the Open Quantum Materials Database"}, "values": {"refractive_index_at_long_wavelengths": 1.88, "electronic_permittivity": 3.52, "refractive_index_at_589_nm": 1.95, "refractive_index_at_589_nm_by_polarisation": {"across c": 1.93, "along c": 2.0}, "birefringence_at_long_wavelengths": 0.063, "birefringence_at_589_nm": 0.066, "abbe_number": 14, "onset_of_direct_absorption_at_1_per_μm_eV": 3.19, "onset_above_band_gap_eV": 0.01, "onset_of_direct_absorption_at_10_per_μm_eV": 4.19, "direct_absorption_at_589_nm_per_μm": 0, "efficiency_of_an_ideal_solar_cell_0.5_μm_thick_by_direct_absorption_percent": 2.8}, "ground_state": {"method": "r²SCAN+rVV10", "program": "dft", "energy_above_hull_meV_per_atom": 8, "magnetic_order": "none"}, "notes_on_the_results": {"notes": ["Every transition is moved up by 0.38 eV, which makes the least direct gap 3.18 eV, as in HSE06. That is also its band gap.", "The transition across r²SCAN+rVV10's least direct gap, at the zone-boundary point k = (0.5, 0.5, 0), is allowed: its Kane energy 2|p|²/m is 2.71 eV, as a mean over polarisations (4.1 across c and 0.00 along c). Another strong transition lies only 0.12 eV higher, and isn't counted.", "Some polarisation reaches 1 per μm at 3.18 eV, and at 4.14 eV all of them do, a spread of 0.96 eV. By axis, it is first reached at 3.18 eV across c and 4.14 eV along c.", "Up to 10 eV, the mean ε₂, smoothed by 0.1 eV, has peaks of 5.3 at 5.3 eV, 3.2 at 6.6 eV and 3.5 at 7.3 eV.", "Sunlight (AM1.5G) offers 1.1 mA/cm² above the band gap of 3.18 eV, of which a film 500 nm thick on a mirror, with no reflection at its front, absorbs 1.1. With only the radiative loss of a perfect absorber with that gap, a film's efficiency would be 2.8%.", "Spin–orbit coupling, which is left out, narrows the least direct gap by 0.90 eV, and may move the onsets by as much. The Abbe number would be lower, with the edge so near to blue light. A solar cell's efficiency could be far from this one."]}, "run_times": {"this_property": ["HSE06 single point with band energies (7 atoms, 32 k-points, bands at 1 k-point): 18 s on 16 vCPUs (Intel Xeon).", "r²SCAN+rVV10 single point with independent-particle optics (7 atoms, 75 k-points, 84 bands, k·p interpolation between the k-points): 34 s on 4 vCPUs (Intel Xeon).", "r²SCAN+rVV10 single point with independent-particle optics (7 atoms, 75 k-points, 1 k-point for the optics, 20 empty bands): 52 s on 4 vCPUs (Intel Xeon).", "Together these used 11 vCPU-minutes."]}}